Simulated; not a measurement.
{"formula": "CsB9H14", "space_group": "P-1", "property": "surface energy and band edges", "of": {"face": "(0 0 1)", "termination": "H, with H at 0.12 Å and H at 0.96 Å beneath it as cut"}, "method": {"name": "r²SCAN on a slab", "program": "dft"}, "notes": ["The cut isn't flat, but goes round some atoms.", "The cut breaks 8.0 Cs–H (3.09 to 3.28 Å) bonds per nm², for the two new faces together.", "The slab is bare and stoichiometric. A learned potential (PET-OMat) chose its cut and starting positions, from which r²SCAN relaxed it.", "The remaining notes are on the crystal's structure and ground state.", "The gap in r²SCAN is typically 20 to 30% too narrow, by our tests."], "caution": "Some of these results are doubtful; see the notes after them.", "values": {"surface_energy_J_per_m2": null, "ionisation_energy_eV": null, "electron_affinity_eV": null}, "structure": {"cell": {"a": 5.717, "b": 8.786, "c": 9.808, "alpha": 87.53, "beta": 83.55, "gamma": 81.73}, "sites": [["Cs", "2i", 0.0887, 0.2814, 0.2844], ["B", "2i", 0.1127, 0.1405, 0.7712], ["B", "2i", 0.1391, 0.3148, 0.8521], ["B", "2i", 0.177, 0.3044, 0.6691], ["B", "2i", 0.2571, 0.1292, 0.9183], ["B", "2i", 0.2838, 0.1142, 0.6148], ["B", "2i", 0.3508, 0.9951, 0.7698], ["B", "2i", 0.3819, 0.3851, 0.7531], ["B", "2i", 0.4062, 0.296, 0.9179], ["B", "2i", 0.4655, 0.2757, 0.5813], ["H", "2i", 0.0305, 0.6058, 0.0946], ["H", "2i", 0.0782, 0.9013, 0.2215], ["H", "2i", 0.1806, 0.0809, 1.0268], ["H", "2i", 0.0342, 0.3855, 0.6084], ["H", "2i", 0.199, 0.0683, 0.5213], ["H", "2i", 0.2959, 0.8679, 0.785], ["H", "2i", 0.3385, 0.7318, 0.3821], ["H", "2i", 0.4505, 0.3592, 0.0145], ["H", "2i", 0.4166, 0.5158, 0.7409], ["H", "2i", 0.4303, 0.688, 0.1827], ["H", "2i", 0.4604, 0.3369, 0.4699], ["H", "2i", 0.4401, 0.0028, 0.2321], ["H", "2i", 0.5081, 0.1192, 0.5806], ["H", "2i", 0.482, 0.1473, 0.9281]], "relaxed_in": "r²SCAN", "starting_structure": "a measured one from the Crystallography Open Database", "slab": {"atoms": 96, "thickness_A": 19.5, "surface_cell": {"a": 5.72, "b": 8.79, "gamma": 81.7}}}, "ground_state": {"method": "r²SCAN", "program": "dft", "energy_above_hull_meV_per_atom": 71, "magnetic_order": "none"}, "notes_on_the_results": {"notes": ["More than 3.5 Å below the face, neighbouring atoms move 0.5 Å against each other as the slab relaxes, so it may no longer be a piece of this crystal. So its figures are unreliable, and none is given as a value."], "on_the_method": {"known_error": "None applies, since it gives no value."}}, "run_times": {"this_property": ["The learned potential PET-OMat, first guess at the structure, which DFT may not use (48 atoms): 14 s on 4 vCPUs (AMD EPYC).", "The learned potential PET-OMat, screening and relaxations of candidate slabs, 4 runs: from 3.0 min (at most 128 atoms, 1 face) to 10 min (at most 200 atoms, 8 faces) on 16 vCPUs, summing to 23 min.", "r²SCAN relaxation in a fixed cell, 7 runs (cell with vacuum): from 39 s (96 atoms, 4 k-points, 8 steps) to 85 s (144 atoms, 4 k-points, 7 steps) on 16 vCPUs (Intel Xeon), summing to 6.8 min.", "r²SCAN single point, 13 runs: from 8 s (48 atoms, 45 k-points) to 46 s (144 atoms, 12 k-points, cell with vacuum) on 16 vCPUs, summing to 5.2 min.", "r²SCAN single point with band energies, 5 runs: from 7 s (48 atoms, 12 k-points, bands at 1 k-point) to 91 s (144 atoms, 12 k-points, bands at 22 k-points, cell with vacuum) on 16 vCPUs (Intel Xeon), summing to 4.8 min.", "HSE06 single point with band energies (48 atoms, 12 k-points, bands at 3 k-points): 26 s on 16 vCPUs (Intel Xeon).", "HSE06 single point, 3 runs (96 atoms, cell with vacuum): from 94 s (4 k-points) to 2.0 min (6 k-points) on 16 vCPUs (Intel Xeon), summing to 5.3 min.", "Together these used 12 vCPU-hours.", "These runs were for 4 cuts of its faces together."]}}